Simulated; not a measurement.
{"series": "Crystals in Pnma with 4 Pt and 4 X in the primitive cell: Hall coefficients", "what_changes": "the element X, and at times its site or the structure's type", "about": "These values are gathered from the members' own records, and the series may have further members that aren't given here. A pair of members is compared in the methods that have both. The methods disagree on it if two put it in opposite orders, each by more than any stated margin, and it's otherwise too close to tell if one is within that margin. Signs are counted likewise. A percentage is null where the mean size is within the margin. Agreement between methods doesn't show that they're right.", "quantities": [{"quantity": "the mean weak-field Hall coefficient at 295 K, for equal mean free paths, in 1e-10 m³/C", "methods_and_checks": ["Plane-wave PAW DFT, on perfect crystals at zero pressure, some of which may really be disordered, or stable only at another pressure or temperature. The main method is r²SCAN. Every method takes the main one's 0 K lattice. The transport is semiclassical, and the scattering isn't calculated: all states are assumed to have equal paths. The mean is a third of the Hall tensor's trace, and is negative for electrons. Our Hall coefficients missed their lab check, which was fixed beforehand for equal paths. In 15 nonmagnetic compounds at room temperature, two of them silicides and none an aluminide, the main method's differed from the measured ones by a median 59%, with one sign wrong, and 5 of 14 elements' signs were wrong too. For equal times the compounds' differed by 57%, with no sign wrong. With the phonons' own scattering they differed by 39%, with no sign wrong, in the 14 that gave a value. Most of the measurements are of films or were read off figures, and three doubtful ones were left out. Other studies of three of our worst misses, which we looked for only afterwards, differ from those used by up to tenfold and lie nearer to ours, so these figures may overstate our errors up to twofold."], "members": [{"member": "PtSi (Pnma)", "note": "Its lattice has imaginary harmonic phonons at 295 K in r²SCAN, of up to 3.6i meV. Whether the real crystal keeps this structure wasn't calculated. In r²SCAN the program warned that its phonons hadn't converged with their meshes. The mean Hall coefficient's sign depends on the scattering: r²SCAN's for equal paths is the opposite of that for equal times, and so may be wrong. In r²SCAN its bands' parts of the mean Hall coefficient for equal paths nearly cancel, so unequal scattering could change even its sign.", "r²SCAN": -0.754, "PBEsol": -0.746, "LAK": -0.748, "HSE06": -0.825, "r²SCAN with spin–orbit coupling": -0.593}, {"member": "PtGe (Pnma)", "note": "The mean Hall coefficient's sign depends on the scattering: r²SCAN's for equal paths is the opposite of that for equal times and the phonons' own scattering in r²SCAN, and so may be wrong. In r²SCAN its bands' parts of the mean Hall coefficient for equal paths nearly cancel, so unequal scattering could change even its sign.", "r²SCAN": -1.02, "PBEsol": -1.05, "LAK": -0.972, "HSE06": -1.03, "r²SCAN with spin–orbit coupling": -0.734}, {"member": "YPt (Pnma)", "note": "In HSE06 the program warned of a possible lower state, with a gap or unpaired spins, though true metals can get that warning too. None was searched for. For a field along at least one axis, the Hall coefficient's sign depends on the scattering. In r²SCAN its bands' parts of the mean Hall coefficient for equal paths nearly cancel, so unequal scattering could change even its sign.", "r²SCAN": 0.165, "PBEsol": -0.055, "LAK": 0.166, "HSE06": -0.195, "r²SCAN with spin–orbit coupling": -0.068}, {"member": "LuPt (Pnma)", "note": "In HSE06 the program warned of a possible lower state, with a gap or unpaired spins, though true metals can get that warning too. None was searched for. For a field along at least one axis, the Hall coefficient's sign depends on the scattering. In r²SCAN its bands' parts of the mean Hall coefficient for equal paths nearly cancel, so unequal scattering could change even its sign.", "r²SCAN": 0.11, "PBEsol": -0.009, "LAK": 0.072, "HSE06": -0.396, "r²SCAN with spin–orbit coupling": 0.107}], "agreement": {"margin": 0.05, "all methods": {"on_each_member's_sign": {"agree": 2, "disagree": 2}, "on_each_pair's_order": {"agree": 5, "disagree": 1}}, "PBEsol against r²SCAN": {"on_each_member's_sign": {"agree": 2, "disagree": 1, "too_close_to_tell": 1}, "on_each_pair's_order": {"agree": 5, "disagree": 0, "too_close_to_tell": 1}, "mean_difference": -0.0902, "mean_absolute_difference_as_percent_of_the_mean_size": 18.4, "mean_absolute_difference_in_changes_between_members_as_percent_of_their_mean_size": 17.5}, "LAK against r²SCAN": {"on_each_member's_sign": {"agree": 4, "disagree": 0}, "on_each_pair's_order": {"agree": 6, "disagree": 0}, "mean_difference": 0.00425, "mean_absolute_difference_as_percent_of_the_mean_size": 4.5, "mean_absolute_difference_in_changes_between_members_as_percent_of_their_mean_size": 6.0}, "HSE06 against r²SCAN": {"on_each_member's_sign": {"agree": 2, "disagree": 2}, "on_each_pair's_order": {"agree": 6, "disagree": 0}, "mean_difference": -0.237, "mean_absolute_difference_as_percent_of_the_mean_size": 46.2, "mean_absolute_difference_in_changes_between_members_as_percent_of_their_mean_size": 40.2}, "r²SCAN with spin–orbit coupling against r²SCAN": {"on_each_member's_sign": {"agree": 3, "disagree": 1}, "on_each_pair's_order": {"agree": 5, "disagree": 1}, "mean_difference": 0.0528, "mean_absolute_difference_as_percent_of_the_mean_size": 33.3, "mean_absolute_difference_in_changes_between_members_as_percent_of_their_mean_size": 38.9}}}, {"quantity": "the mean weak-field Hall coefficient at 295 K, for equal relaxation times, in 1e-10 m³/C", "methods_and_checks": ["Plane-wave PAW DFT, on perfect crystals at zero pressure, some of which may really be disordered, or stable only at another pressure or temperature. The main method is r²SCAN. Every method takes the main one's 0 K lattice. The transport is semiclassical, and the scattering isn't calculated: all states are assumed to have equal times. The mean is a third of the Hall tensor's trace, and is negative for electrons. Our Hall coefficients missed their lab check, which was fixed beforehand for equal paths. In 15 nonmagnetic compounds at room temperature, two of them silicides and none an aluminide, the main method's differed from the measured ones by a median 59%, with one sign wrong, and 5 of 14 elements' signs were wrong too. For equal times the compounds' differed by 57%, with no sign wrong. With the phonons' own scattering they differed by 39%, with no sign wrong, in the 14 that gave a value. Most of the measurements are of films or were read off figures, and three doubtful ones were left out. Other studies of three of our worst misses, which we looked for only afterwards, differ from those used by up to tenfold and lie nearer to ours, so these figures may overstate our errors up to twofold."], "members": [{"member": "PtSi (Pnma)", "note": "Its lattice has imaginary harmonic phonons at 295 K in r²SCAN, of up to 3.6i meV. Whether the real crystal keeps this structure wasn't calculated. In r²SCAN the program warned that its phonons hadn't converged with their meshes. The mean Hall coefficient's sign depends on the scattering: r²SCAN's for equal paths is the opposite of that for equal times, and so may be wrong. In r²SCAN its bands' parts of the mean Hall coefficient for equal paths nearly cancel, so unequal scattering could change even its sign.", "r²SCAN": 0.462, "PBEsol": 0.521, "LAK": 0.476, "HSE06": 0.255, "r²SCAN with spin–orbit coupling": 0.72}, {"member": "PtGe (Pnma)", "note": "The mean Hall coefficient's sign depends on the scattering: r²SCAN's for equal paths is the opposite of that for equal times and the phonons' own scattering in r²SCAN, and so may be wrong. In r²SCAN its bands' parts of the mean Hall coefficient for equal paths nearly cancel, so unequal scattering could change even its sign.", "r²SCAN": 0.464, "PBEsol": 0.571, "LAK": 0.458, "HSE06": 0.193, "r²SCAN with spin–orbit coupling": 0.974}, {"member": "YPt (Pnma)", "note": "In HSE06 the program warned of a possible lower state, with a gap or unpaired spins, though true metals can get that warning too. None was searched for. For a field along at least one axis, the Hall coefficient's sign depends on the scattering. In r²SCAN its bands' parts of the mean Hall coefficient for equal paths nearly cancel, so unequal scattering could change even its sign.", "r²SCAN": 1.06, "PBEsol": 1.02, "LAK": 1.06, "HSE06": 0.833, "r²SCAN with spin–orbit coupling": 0.111}, {"member": "LuPt (Pnma)", "note": "In HSE06 the program warned of a possible lower state, with a gap or unpaired spins, though true metals can get that warning too. None was searched for. For a field along at least one axis, the Hall coefficient's sign depends on the scattering. In r²SCAN its bands' parts of the mean Hall coefficient for equal paths nearly cancel, so unequal scattering could change even its sign.", "r²SCAN": 1.14, "PBEsol": 1.2, "LAK": 1.01, "HSE06": 0.793, "r²SCAN with spin–orbit coupling": 0.603}], "agreement": {"margin": 0.05, "all methods": {"on_each_member's_sign": {"agree": 4, "disagree": 0}, "on_each_pair's_order": {"agree": 0, "disagree": 5, "too_close_to_tell": 1}}, "PBEsol against r²SCAN": {"on_each_member's_sign": {"agree": 4, "disagree": 0}, "on_each_pair's_order": {"agree": 5, "disagree": 0, "too_close_to_tell": 1}, "mean_difference": 0.0465, "mean_absolute_difference_as_percent_of_the_mean_size": 8.5, "mean_absolute_difference_in_changes_between_members_as_percent_of_their_mean_size": 16.8}, "LAK against r²SCAN": {"on_each_member's_sign": {"agree": 4, "disagree": 0}, "on_each_pair's_order": {"agree": 4, "disagree": 0, "too_close_to_tell": 2}, "mean_difference": -0.0305, "mean_absolute_difference_as_percent_of_the_mean_size": 4.8, "mean_absolute_difference_in_changes_between_members_as_percent_of_their_mean_size": 16.7}, "HSE06 against r²SCAN": {"on_each_member's_sign": {"agree": 4, "disagree": 0}, "on_each_pair's_order": {"agree": 4, "disagree": 0, "too_close_to_tell": 2}, "mean_difference": -0.263, "mean_absolute_difference_as_percent_of_the_mean_size": 33.7, "mean_absolute_difference_in_changes_between_members_as_percent_of_their_mean_size": 17.6}, "r²SCAN with spin–orbit coupling against r²SCAN": {"on_each_member's_sign": {"agree": 4, "disagree": 0}, "on_each_pair's_order": {"agree": 1, "disagree": 4, "too_close_to_tell": 1}, "mean_difference": -0.179, "mean_absolute_difference_as_percent_of_the_mean_size": 72.1, "mean_absolute_difference_in_changes_between_members_as_percent_of_their_mean_size": 196.7}}}, {"quantity": "the transverse magnetoresistance at 295 K, in 10 T and for a path of 10 nm, in %", "methods_and_checks": ["Plane-wave PAW DFT, on perfect crystals at zero pressure, some of which may really be disordered, or stable only at another pressure or temperature. The main method is r²SCAN. Every method takes the main one's 0 K lattice. The transport is semiclassical, and the scattering isn't calculated: all states are assumed to have equal paths. It's a mean over three axes at right angles, and has no lab check."], "members": [{"member": "PtSi (Pnma)", "note": "Its lattice has imaginary harmonic phonons at 295 K in r²SCAN, of up to 3.6i meV. Whether the real crystal keeps this structure wasn't calculated. In r²SCAN the program warned that its phonons hadn't converged with their meshes.", "r²SCAN": 1.4, "PBEsol": 1.3, "LAK": 1.4, "HSE06": 1.4, "r²SCAN with spin–orbit coupling": 1.6}, {"member": "PtGe (Pnma)", "r²SCAN": 1.2, "PBEsol": 1.2, "LAK": 1.2, "HSE06": 1.2, "r²SCAN with spin–orbit coupling": 1.4}, {"member": "YPt (Pnma)", "note": "In HSE06 the program warned of a possible lower state, with a gap or unpaired spins, though true metals can get that warning too. None was searched for.", "r²SCAN": 1.8, "PBEsol": 1.8, "LAK": 1.8, "HSE06": 1.9, "r²SCAN with spin–orbit coupling": 1.8}, {"member": "LuPt (Pnma)", "note": "In HSE06 the program warned of a possible lower state, with a gap or unpaired spins, though true metals can get that warning too. None was searched for.", "r²SCAN": 1.9, "PBEsol": 1.9, "LAK": 1.9, "HSE06": 1.9, "r²SCAN with spin–orbit coupling": 2.0}], "agreement": {"margin": 0.01, "all methods": {"on_each_member's_sign": {"agree": 4, "disagree": 0}, "on_each_pair's_order": {"agree": 5, "disagree": 0, "too_close_to_tell": 1}}, "PBEsol against r²SCAN": {"on_each_member's_sign": {"agree": 4, "disagree": 0}, "on_each_pair's_order": {"agree": 6, "disagree": 0}, "mean_difference": -0.025, "mean_absolute_difference_as_percent_of_the_mean_size": 1.6, "mean_absolute_difference_in_changes_between_members_as_percent_of_their_mean_size": 12.0}, "LAK against r²SCAN": {"on_each_member's_sign": {"agree": 4, "disagree": 0}, "on_each_pair's_order": {"agree": 6, "disagree": 0}, "mean_difference": 0.0, "mean_absolute_difference_as_percent_of_the_mean_size": 0.0, "mean_absolute_difference_in_changes_between_members_as_percent_of_their_mean_size": 0.0}, "HSE06 against r²SCAN": {"on_each_member's_sign": {"agree": 4, "disagree": 0}, "on_each_pair's_order": {"agree": 5, "disagree": 0, "too_close_to_tell": 1}, "mean_difference": 0.025, "mean_absolute_difference_as_percent_of_the_mean_size": 1.6, "mean_absolute_difference_in_changes_between_members_as_percent_of_their_mean_size": 12.0}, "r²SCAN with spin–orbit coupling against r²SCAN": {"on_each_member's_sign": {"agree": 4, "disagree": 0}, "on_each_pair's_order": {"agree": 6, "disagree": 0}, "mean_difference": 0.125, "mean_absolute_difference_as_percent_of_the_mean_size": 7.9, "mean_absolute_difference_in_changes_between_members_as_percent_of_their_mean_size": 28.0}}}]}